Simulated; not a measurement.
{"formula": "C17H11CoN3O4", "space_group": "Pc", "property": "magnetic ground state among collinear orders", "method": {"name": "r²SCAN+rVV10", "program": "dft", "known_error": "On insulators without a U in our tests, it told rightly whether a magnet has a net moment or is an antiferromagnet in 124 of 135, missed measured ordered moments by 0.4 μB on average, and gave an order to 9 of 22 that really have none. Its competing phases and elements may have used any of our builds. Put on one zero, their energies agreed within 0.13 meV per atom in nine of ten, but about one magnetic run in fifty ended in another state."}, "notes": ["The moments are spins alone, and a site's is that within a sphere whose radius is about 0.4 of its atom's shortest bond.", "A label such as O1 counts that element's sites, in the structure's order.", "Without a U, the gap in r²SCAN+rVV10 of a compound with moments on an open d shell can be several times too narrow."], "caution": "Some of these results are doubtful; see the notes after them.", "values": {"magnetic_order": "ferromagnetic", "kind_of_order_is_decided_in_this_method": false, "net_moment_μB_per_formula_unit": 3.0, "magnetisation_T": 0.098, "site_moments_μB": {"Co": 2.53, "O1": 0.03, "O2": 0.04, "O4": 0.04, "N1": 0.03, "N3": 0.04}, "list_of_orders": [{"order": "spins opposed in all of the Co–Co pairs at 7.53 Å, all at 7.60 Å and none at 7.64 Å", "energy_meV_per_magnetic_atom": -0.4}, {"order": "spins opposed in all of the Co–Co pairs at 7.53 Å, all at 7.60 Å and all at 7.64 Å", "energy_meV_per_magnetic_atom": -0.4}, {"order": "spins opposed in all of the Co–Co pairs at 7.53 Å, half at 7.60 Å and half at 7.64 Å", "energy_meV_per_magnetic_atom": -0.1}, {"order": "spins opposed in none of the Co–Co pairs at 7.53 Å, all at 7.60 Å and none at 7.64 Å", "energy_meV_per_magnetic_atom": 0.0}, {"order": "parallel spins", "energy_meV_per_magnetic_atom": 0}]}, "structure": {"cell": {"a": 7.526, "b": 9.268, "c": 12.096, "beta": 122.24}, "sites": [["Co", "2a", 0.0005, 0.2481, 0.0012], ["C", "2a", 0.0241, 0.298, 0.4646], ["C", "2a", 0.1416, 0.0843, 0.2544], ["C", "2a", 0.1525, 0.2457, 0.5907], ["C", "2a", 0.1774, 0.4849, 0.6693], ["C", "2a", 0.1762, 0.0945, 0.9166], ["C", "2a", 0.2308, 0.3405, 0.6955], ["C", "2a", 0.2717, 0.006, 0.8585], ["C", "2a", 0.4134, 0.1521, 0.2307], ["C", "2a", 0.4827, 0.0184, 0.8978], ["C", "2a", 0.5532, 0.0632, 0.3322], ["C", "2a", 0.6069, 0.3438, 0.5846], ["C", "2a", 0.625, 0.4927, 0.5825], ["C", "2a", 0.637, 0.1073, 0.0136], ["C", "2a", 0.7109, 0.2733, 0.7045], ["C", "2a", 0.746, 0.4336, 0.1997], ["C", "2a", 0.8453, 0.4885, 0.816], ["C", "2a", 0.9781, 0.4449, 0.4458], ["O", "2a", 0.0284, 0.042, 0.9245], ["O", "2a", 0.2393, 0.2222, 0.9528], ["O", "2a", 0.6602, 0.0773, 0.1203], ["O", "2a", 0.735, 0.2044, 0.9924], ["N", "2a", 0.0555, 0.4634, 0.048], ["N", "2a", 0.2089, 0.1608, 0.1894], ["N", "2a", 0.8269, 0.344, 0.8171], ["H", "2a", -0.024, 0.0917, 0.2197], ["H", "2a", 0.1898, 0.1317, 0.6052], ["H", "2a", 0.2329, 0.4361, 0.2472], ["H", "2a", 0.3293, 0.3038, 0.7955], ["H", "2a", 0.4632, 0.2146, 0.1766], ["H", "2a", 0.5145, 0.2816, 0.4957], ["H", "2a", 0.5482, 0.4469, -0.0082], ["H", "2a", 0.7145, 0.0556, 0.3581], ["H", "2a", 0.7023, 0.1569, 0.7106], ["H", "2a", 0.7623, 0.3176, 0.1985], ["H", "2a", 0.9624, 0.2242, 0.3829]], "relaxed_in": "r²SCAN+rVV10", "starting_structure": "a measured one from the Crystallography Open Database"}, "ground_state": {"method": "r²SCAN+rVV10", "program": "dft", "energy_above_hull_meV_per_atom": 212}, "notes_on_the_results": {"notes": ["By their coarse meshes of k-points, the list's energies can be several meV off.", "The magnetic order is undecided, since the lowest states are too close to rank with confidence. One of them has opposed spins and no net moment, and the values are for another. The spins lie 7.5 Å or more apart and hardly couple, so they would be paramagnetic at all but the lowest temperatures.", "No state is clearly lower than this one, of those found from 11 collinear starts. The list's distances and energies, per Co, are from rougher runs with fewer k-points, on the structure relaxed from parallel spins. With the full k-points, and relaxed only where that promised a gain, the best other state lies 0.4 meV per Co lower. That is so slight that parallel spins are shown by convention. The list leaves out further states, from 0.0 up."]}}